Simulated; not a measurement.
{"material": "amorphous Zr₆₇Hf₂₅Ta₈ oxide", "nominal_atomic_percent": {"Hf": 8.22, "O": 67.11, "Ta": 2.63, "Zr": 22.04}, "how_its_cells_were_made": "The learned potential PET-MAD-S 1.6 cooled 6 melts of about 99 atoms (starting temperature 3900 to 4300 K) at 85 to 270 K/ps, with its pressure corrected to DFT's, to 45% of their starting temperature, and then to 300 K in a few ps. VASP, in r²SCAN+rVV10 without spin, then relaxed each glass's atoms and volume at 0 K. Springs kept the hot anions from pairing. So fast a quench leaves more disorder than a real glass has, and the composition may really crystallise or unmix.", "cell": "Number 5 of 6. One cell's values scatter about the glass's.", "atoms_in_the_cell": {"Hf": 8, "O": 65, "Ta": 2, "Zr": 22}, "structure": {"method": "A learned potential's quench, last relaxed in r²SCAN+rVV10 by our DFT code.", "cubic_cell_side_angstrom": 10.886, "positions_angstrom": {"Hf": [[3.37, 6.13, 10.41], [8.49, 3.67, 8.84], [5.82, 5.17, 2.58], [9.79, 9.61, 4.24], [8.78, 4.29, 1.57], [6.27, 6.24, 8.73], [0.7, 6.1, 8.17], [9.49, 10.36, 0.49]], "O": [[9.54, 7.83, 3.13], [5.43, 7.49, 7.31], [2.3, 10.05, 10.87], [4.96, 1.9, 0.25], [10.47, 10.44, 6.29], [4.37, 6.35, 1.32], [10.64, 1.04, 0.84], [6.05, 1.11, 2.45], [7.84, 5.19, 3.04], [5.24, 7.73, 9.81], [8.53, 8.62, 5.54], [9.01, 0.82, 4.39], [0.09, 7.25, 10.09], [4.74, 5.08, 9.33], [7.59, 0.12, 0.19], [7.14, 4.75, 7.67], [0.83, 6.09, 3.38], [9.3, 10.41, 2.45], [2.49, 0.0, 5.67], [6.37, 7.16, 2.8], [2.01, 3.74, 3.84], [7.59, 5.61, 10.18], [7.05, 9.74, 8.54], [4.87, 10.49, 9.49], [8.17, 0.32, 7.09], [5.0, 8.53, 4.65], [2.25, 2.85, 6.61], [5.26, 9.32, 1.19], [8.23, 7.47, 8.44], [2.24, 9.91, 8.19], [8.76, 3.18, 10.73], [0.78, 8.99, 4.35], [10.04, 9.92, 9.32], [3.05, 7.93, 6.43], [4.29, 5.08, 6.48], [6.62, 3.98, 1.18], [6.18, 0.6, 5.33], [5.94, 3.5, 3.99], [0.27, 8.09, 7.61], [3.98, 6.22, 3.88], [7.82, 2.75, 5.81], [2.76, 1.12, 1.44], [9.86, 5.33, 8.85], [5.18, 2.6, 7.17], [10.83, 2.59, 5.03], [6.33, 6.03, 5.25], [1.79, 5.72, 0.84], [3.87, 1.59, 4.23], [4.08, 4.0, 2.07], [9.29, 5.61, 5.1], [0.22, 9.11, 0.98], [10.35, 3.71, 2.66], [8.28, 2.26, 2.22], [2.88, 2.21, 9.2], [7.05, 2.09, 9.11], [9.84, 2.67, 7.91], [4.77, 10.26, 6.98], [8.31, 8.41, 0.09], [3.59, 10.0, 3.13], [0.9, 5.4, 6.39], [2.33, 8.03, 2.07], [2.6, 7.61, 9.32], [2.19, 5.03, 8.97], [9.66, 6.01, 0.96], [0.96, 0.62, 3.42]], "Ta": [[4.54, 6.86, 5.68], [9.06, 6.83, 10.09]], "Zr": [[7.19, 1.75, 3.98], [4.1, 8.86, 8.29], [0.1, 4.69, 4.7], [6.45, 9.35, 10.54], [10.24, 1.64, 2.71], [4.51, 8.14, 2.56], [1.39, 9.28, 6.26], [3.44, 0.81, 10.36], [8.06, 6.89, 4.22], [1.99, 1.94, 4.93], [2.62, 5.29, 2.66], [6.27, 0.7, 7.63], [1.88, 10.16, 2.07], [1.02, 9.07, 9.61], [3.43, 3.62, 7.95], [9.57, 1.57, 6.32], [4.3, 2.06, 2.31], [0.33, 7.19, 1.75], [8.86, 9.32, 7.58], [6.16, 4.01, 6.01], [6.96, 2.06, 0.38], [4.41, 10.56, 4.98]]}}, "density": {"method": "The volume that VASP's r²SCAN+rVV10 gave after the learned potential's quench.", "known_error": "It was 4% from the measured density (root mean square) in 45 oxide glasses and dense films.", "g_per_cm3": 6.23}, "thermal_conductivity": {"method": "Calculated by the harmonic theory of Allen and Feldman, in r²SCAN+rVV10 without spin, by our plane-wave PAW DFT code. That relaxed the cell's atoms again at its volume, to 0.003 eV/Å, and found its force constants by perturbation theory, at 500 eV and Γ. They were interpolated to 4×4×4 wavevectors, with the long-ranged forces of the Born charges. A mode's diffusivity sums its couplings to the others by the heat flux, and we gave that sum's delta function a Gaussian's standard deviation of 1.1 meV, which is four spacings of the lower half of the modes. The modes have Bose–Einstein statistics, and the structure is frozen at every temperature. Anharmonicity, the long free paths of sound waves, any electrons' heat and a film's interfaces are left out.", "known_error": "It usually reads low, and it failed its check on films. For about 55 bulk oxide glasses at room temperature, it gave a median 0.8 of the measured value, and 0.65 to 1.1 for eight in ten. About a quarter of those were measured as diffusivities, which we multiplied by our own heat capacities. For 19 oxide and nitride films the median was 0.8 too, but that range was 0.5 to 1.6, and it predicted the changes between one laboratory's films no better than assuming none. In–Zn and In–Ga–Zn oxides read 0.45 to 0.75, and no oxide of Hf or Zr could be checked. Other temperatures are nearly unchecked, and the cold values can be much lower still, as Si₃N₄'s was at 100 K.", "at_300_k_w_per_m_k": 0.837, "along_x_y_and_z_at_300_k_w_per_m_k": [0.817, 0.855, 0.838], "by_temperature_w_per_m_k": {"100 K": 0.406, "150 K": 0.571, "200 K": 0.691, "250 K": 0.776, "300 K": 0.837, "400 K": 0.912, "500 K": 0.953, "600 K": 0.978}}, "dielectric_response": {"method": "Perturbation theory in r²SCAN+rVV10 by our DFT code, on a shifted 2×2×2 mesh, with the ions' part from the harmonic modes at Γ. One soft mode can dominate that part in a cell.", "known_error": "These weren't themselves checked against measurements. In 356 oxide cells both constants were a median 2% above those of a method in VASP, whose static constant erred by about 25% against measured oxides. That one was 1.6 to 1.8 times too high for five of nine films with much La or Zr, and only 0.4 to 0.6 of the four highest measured constants, those of Nb₂O₅, SrTa₂O₆, LaLuO₃ and a bismuth borate.", "electronic_dielectric_constant": 4.37, "static_dielectric_constant": 23.4, "mean_born_charges_e": {"Hf": 4.9, "O": -2.57, "Ta": 6.47, "Zr": 5.23}}, "notes_on_the_results": {"remarks": ["1 of the 6 melts showed Bragg peaks at first, and ended amorphous only when cooled again, faster."]}, "run_times": ["r²SCAN+rVV10 relaxation, perturbation theory with a field and Allen–Feldman sums in our DFT code (97 atoms): 636 s on 16 vCPUs (AMD EPYC)."]}